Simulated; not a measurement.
{"formula": "HgGa2Se2", "space_group": "R-3m", "property": "electronic permittivity and Born charges", "method": {"name": "HSE06 perturbation theory, with the ions held, on the structure from r²SCAN+rVV10", "program": "dft", "known_error": "In our tests of HSE06 on 19 crystals without moments, the electronic permittivity was typically 2% from the measured one, and at worst 35% too low."}, "notes": ["The indices and the reflectance, at normal incidence, hold well below the gap and above the vibrations, and the polarisability is by Clausius and Mossotti's relation. A single permittivity is a mean over directions, and the single index and the reflectance follow from the mean electronic permittivity. The principal indices are listed lowest first, and the birefringence is their spread.", "Tensors have x along a and y in the plane of a and b, and a Born tensor is that of the atom at its site's listed position, with a row for each direction of the field.", "The structure's stability wasn't tested in HSE06.", "The values leave out spin–orbit coupling.", "The remaining notes are on the crystal's structure and ground state.", "The gap in r²SCAN+rVV10 is typically 20 to 30% too narrow, by our tests."], "caution": "Some of these results are doubtful; see the notes after them.", "structure": {"cell": {"a": 3.741, "c": 32.622}, "sites": [["Hg", "3a", 0, 0, 0], ["Ga", "6c", 0, 0, 0.4628], ["Se", "6c", 0, 0, 0.2396]], "relaxed_in": "r²SCAN+rVV10", "starting_structure": "a calculated one from the Alexandria database"}, "values": {"electronic_permittivity": 7.35, "refractive_index": 2.71, "principal_refractive_indices": [2.61, 2.761, 2.761], "birefringence": 0.151, "reflectance_below_the_gap": 0.213, "electronic_polarisability_Å3_per_formula_unit": 21.4, "electronic_permittivity_tensor": [[7.62, 0, 0], [0, 7.62, 0], [0, 0, 6.81]], "born_charges_e": [{"site": "Hg", "mean": 0.08, "tensor": [[0.06, 0, 0], [0, 0.06, 0], [0, 0, 0.12]]}, {"site": "Ga", "mean": 1.87, "tensor": [[2.31, 0, 0], [0, 2.31, 0], [0, 0, 0.99]]}, {"site": "Se", "mean": -1.91, "tensor": [[-2.34, 0, 0], [0, -2.34, 0], [0, 0, -1.04]]}]}, "ground_state": {"method": "r²SCAN+rVV10", "program": "dft", "energy_above_hull_meV_per_atom": 48, "magnetic_order": "none"}, "notes_on_the_results": {"notes": ["The field's k-mesh was a little too coarse. So HSE06's response is corrected by two thirds of the change that r²SCAN shows from that mesh to a converged one, since HSE06's electronic permittivity changed by about that share in our tests. Uncorrected, the mean electronic permittivity is 7.31.", "Where the gap without exact exchange is narrow or closed, as it is here, HSE06's electronic permittivity can be far off.", "The remaining notes are on the crystal's structure and ground state.", "The crystal's relaxation began in space group C2/m with 5 atoms in the primitive cell, and ended within 0.03 Å of the higher symmetry of space group R-3m."]}, "run_times": {"this_property": ["HSE06 single point (5 atoms, 72 k-points): 4.7 min on 16 vCPUs (AMD EPYC).", "HSE06 DFPT permittivity and Born charges with their ground state (5 atoms, 72 k-points): 1.8 h on 16 vCPUs (Intel Xeon).", "HSE06 DFPT permittivity and Born charges with their ground state (5 atoms, 243 k-points): 15 min on 32 vCPUs (AMD EPYC).", "r²SCAN DFPT permittivity and Born charges with their ground state (5 atoms, 72 k-points): 99 s on 4 vCPUs (AMD EPYC).", "r²SCAN DFPT permittivity and Born charges with their ground state, 2 runs (5 atoms): 61 s (243 k-points) and 4.4 min (192 k-points, 768-point k-mesh for the field's response in a reduced basis) on 16 vCPUs (AMD EPYC).", "Together these used 39 vCPU-hours."]}}